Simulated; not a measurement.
{"formula": "Ba8In8O19", "space_group": "Cm", "property": "point defect", "of": {"defect": "N on O's site", "site": ["O", "4b", 0.2162, 0.1133, 0.2605]}, "method": {"name": "r²SCAN supercell at one k-point, searched from several starting structures in PBEsol, corrected for its size, and set against HSE06's band edges", "program": "VASP 6.6.1, with our DFT code for the band edges and the permittivity, and pydefect 0.10.1 for the correction", "known_error": "Twenty-four acceptors' levels were 0.26 eV from measured ones on average, and mostly too deep; formation energies were 0.5 eV off for Schottky and Frenkel pairs, nearly all in halides, and a like calculation of neutral oxygen vacancies was 0.8 eV off."}, "notes": ["N₂ and O₂ are taken as no richer than at 1000 K and 1 bar, and all else is at 0 K.", "The remaining notes are on the crystal's structure and ground state.", "The gap of an oxide of Zn, Cd, In or tetravalent Sn in r²SCAN is often half the real one."], "caution": "Some of these results are doubtful; see the notes after them.", "values": {"host_band_gap_eV": 2.51, "stable_charges": null, "transition_levels": [{"charges": "+1/0", "above_valence_band_eV": null, "below_conduction_band_eV": null}, {"charges": "0/-1", "above_valence_band_eV": 1.36, "below_conduction_band_eV": 1.15}], "formation_energy_with_fermi_level_at_valence_band_top_eV": {"+1": null, "0": 2.67, "-1": 4.02}, "formation_energy_with_fermi_level_in_mid_gap_eV": null, "growth_for_these_energies": {"favours_the_defect": "most", "chemical_potentials_from_elements_at_0_K_eV": {"N": -1.03, "O": -3.16}, "in_equilibrium_with": ["the phases into which the crystal would decompose, in its place", "N₂ gas at 1000 K and 1 bar", "solid BaIn₇ (structure by analogy)", "solid Ba₃In₂O₆ from the Materials Project", "solid BaIn₂O₄ from OQMD"]}, "unpaired_electrons": {"+1": 0, "0": 1, "-1": 0}, "capture_of_a_carrier": {"charge_before": -1, "captures": "hole", "zero_phonon_line_eV": 1.36, "relaxation_energy_eV": 0.72, "mean_phonon_energy_meV": 40, "huang_rhys_factor": 17.9, "classical_barrier_to_nonradiative_capture_eV": 0.14, "emission_peak_if_radiative_eV": 0.64, "emission_width_at_300_K_eV": 0.5}}, "structure": {"cell": {"a": 8.632, "b": 16.593, "c": 8.498, "beta": 91.66}, "sites": [["Ba", "4b", 0, 0.1372, 0], ["Ba", "4b", -0.0008, 0.36, 0.5024], ["Ba", "4b", 0.0183, 0.3614, 0.9884], ["Ba", "4b", 0.0235, 0.1454, 0.4871], ["In", "2a", 0.2398, 0, 0.7801], ["In", "2a", 0.3007, 0, 0.2261], ["In", "2a", 0.7503, 0, 0.3308], ["In", "2a", 0.8013, 0, 0.6852], ["In", "4b", 0.2585, 0.2526, 0.2419], ["In", "4b", 0.2576, 0.2527, 0.7441], ["O", "2a", 0.0053, 0, 0.8278], ["O", "2a", 0.365, 0, 0.9926], ["O", "2a", 0.5077, 0, 0.3554], ["O", "4b", 0.0074, 0.2412, 0.7469], ["O", "4b", 0.008, 0.2595, 0.2471], ["O", "4b", 0.2162, 0.1133, 0.2605], ["O", "4b", 0.2198, 0.3883, 0.7602], ["O", "4b", 0.2604, 0.2583, 0.4926], ["O", "4b", 0.2619, 0.243, 0.9933], ["O", "4b", 0.275, 0.1144, 0.702], ["O", "4b", 0.2832, 0.39, 0.2181]], "relaxed_in": "r²SCAN", "starting_structure": "a calculated one from the Materials Project"}, "ground_state": {"method": "r²SCAN", "program": "our DFT code", "energy_above_hull_meV_per_atom": 15, "magnetic_order": "none"}, "notes_on_the_results": {"notes": ["Charges from +3 to −1 were calculated, in a supercell of 105 atoms whose images lie 12.3 Å apart. There, at one mean-value k-point, away from Γ, VASP relaxed 19 defect structures with PBEsol, and then, with r²SCAN, the best at each charge that the defect held. A relaxation stops, often at its first step in the second functional, once it is predicted to gain under 4 meV more in the first or 8 meV in the second, and that gain is counted. One that runs out of steps may have up to 50 meV left. The size correction (after Kumagai and Oba) uses a static permittivity of 13.6 to 19.7 by axis. Of three sites it is on the one that is lowest at a charge of −1, by 0.00 and 0.45 eV in PBEsol. Its other charges were started only there, and on another site its levels may differ. Of the eleven sites that O has, only three were calculated.", "Aligned by the mean electrostatic potential, HSE06's valence-band top lies 0.45 eV below r²SCAN's, and its conduction-band bottom 0.21 eV above r²SCAN's, whose gap is 1.85 eV with the supercell's settings. Unless it is said below, a deep level stays put while those edges move, so its depth changes by that edge's shift.", "At a charge of −1, it has 2 In at 2.03 to 2.23 Å, where O had 2 In at 2.04 to 2.35 Å. At a charge of 0, with one unpaired electron and 81% of the atoms' spin on one N, it has 2 In at 2.09 to 2.37 Å, where O had 2 In at 2.04 to 2.35 Å. At a charge of +2, with one unpaired electron and 81% of the atoms' spin on one N, it has 2 In at 2.08 to 2.39 Å, where O had 2 In at 2.04 to 2.35 Å, and 2 In atoms have moved 0.7 to 0.8 Å off their sites. At a charge of +3, it has 2 In at 2.03 to 2.24 Å, where O had 2 In at 2.04 to 2.35 Å, and 4 In atoms have moved 0.7 to 0.9 Å off their sites.", "These energies put the crystal 15 meV per atom above its competing phases of other formulas, which is within the functional's error, so it is taken as level with them, which narrows the chemical potentials' range or fixes them.", "At a charge of −1 the defect can capture a hole from the valence-band top, which frees 1.36 eV. The atoms then move, by 3.2 amu^½ Å in mass-weighted distance, and give 0.72 eV to phonons, so the emission peaks at 0.64 eV. Of that relaxation, 0.26 eV is the correction for the cell's size, mostly for the ions' polarisation beyond it. The motion and its forces are only those within the cell. By the forces that set off that motion, the phonons' mean energy is 40 meV, and so the Huang–Rhys factor is 18. That makes the band 0.40 eV wide at half its height in the cold, and 0.50 eV at 300 K. The two states' parabolas cross 0.14 eV up, which is the classical barrier to capture without light. Any error in HSE06's gap passes into these energies. Stiff modes rule the phonons' mean energy, so the Huang–Rhys factor is a lower bound. The hole is taken from its band's edge, though by this method it first traps itself in this crystal, by 0.62 eV, which would lower the zero-phonon line by as much. In our tests in GaN, this method's emission peaks were 0.15 to 0.9 eV too low.", "At a charge of +2, but for the move of the valence-band top to HSE06's, holes are bound hardly more deeply than in the perfect crystal, if at all, and may lie on the host. So that charge isn't counted. The closed shell at a charge of +1 came out unstable beside a stable open one, from whose structure it wasn't started. So a lower form or spin of it may have been missed, and its energy and levels aren't settled. That charge may be the lowest in mid-gap, so the energy there isn't settled. Whether a charge more positive than +1 is stable isn't known, since that turns on an energy that this method can't give.", "These numbers aren't settled, and are only for information. The charges that came out stable are +3, +2, 0 and −1. With the Fermi level at the valence-band top, the formation energy came out at 1.14 eV at a charge of +3, 1.36 eV at +2 and 2.33 eV at +1. Counted from the valence-band top, the runs put the level (+3/+2) at 0.22 eV and the level (+2/0) at 0.65 eV. In mid-gap the formation energy came out at 2.67 eV.", "Its structure at a charge of +1 isn't described here, and may differ by bonds that are broken or made. Only the nearest neighbours are listed, so longer bonds may be left out. HSE06 often makes so wide a gap too narrow, by a few tenths of an eV or, in the widest, by over 2 eV, so levels may lie further from one edge or both than is given, and one just inside the true gap may be missed. The edges' error also passes into the formation energies of charged states, and of those with a shallow or localised carrier."]}, "run_times": {"this_property": ["Our DFT code, r²SCAN single point (35 atoms, 16 k-points): 36 s on 4 vCPUs (AMD EPYC).", "Our DFT code, HSE06 single point with band energies (35 atoms, 3×3×3 k-mesh, bands at 3 k-points): 5.3 min on 32 vCPUs (AMD EPYC).", "Our DFT code, r²SCAN single point with band energies (35 atoms, 32 k-points, bands at 4 k-points): 23 s on 16 vCPUs (AMD EPYC).", "Our DFT code, r²SCAN DFPT Γ-point phonons, permittivity and Born charges with their ground state (35 atoms, 32 k-points, further k-points of its own for the field's response): 4.5 min on 16 vCPUs (AMD EPYC).", "pydefect, finite-size charge corrections, 22 runs: 2 to 3 s each on 4 vCPUs (AMD EPYC), summing to 59 s.", "Its runs, timed or not, include those on the perfect crystal, and any on an element, but not those behind its hull of competing phases."]}}